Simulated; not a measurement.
{"formula": "Cu2BeSiSe4", "space_group": "I-42m", "property": "point defect", "of": {"defect": "Li on Be's site"}, "method": {"name": "r²SCAN supercell at one k-point, searched from several starting structures in PBEsol, corrected for its size, and set against HSE06's band edges", "program": "VASP 6.6.1, with our DFT code for the band edges and the permittivity, and pydefect 0.10.1 for the correction", "known_error": "Twenty-four acceptors' levels were 0.26 eV from measured ones on average, and mostly too deep; formation energies were 0.5 eV off for Schottky and Frenkel pairs, nearly all in halides, and a like calculation of neutral oxygen vacancies was 0.8 eV off."}, "notes": ["Charges from +1 to −1 were calculated, in a supercell of 48 atoms whose images lie 10.1 Å apart. There, at one mean-value k-point, away from Γ, VASP relaxed eight defect structures with PBEsol, and then, with r²SCAN, the best at each charge that the defect held. A relaxation stops, often at its first step in the second functional, once it is predicted to gain under 4 meV more in the first or 8 meV in the second, and that gain is counted. One that runs out of steps may have up to 50 meV left. The size correction (after Kumagai and Oba) uses a static permittivity of 9.5 to 10.0 by axis.", "Only the nearest neighbours are listed, so longer bonds may be left out.", "The remaining notes are on the crystal's structure and ground state.", "Another structure of this formula, one from our own calculations in space group I-4, lies 34 meV per atom below the crystal.", "r²SCAN puts Cu's and Ag's filled d levels too high, so such a compound's gap is typically 0.6 to 1.1 eV too narrow, and can close."], "caution": "Some of these results are doubtful; see the notes after them.", "values": {"host_band_gap_eV": 1.7, "stable_charges": [0, -1], "transition_levels": [{"charges": "0/-1", "above_valence_band_eV": 0.08, "below_conduction_band_eV": 1.62, "kind": "shallow acceptor"}], "formation_energy_with_fermi_level_at_valence_band_top_eV": {"0": 0.38, "-1": 0.46}, "formation_energy_with_fermi_level_in_mid_gap_eV": -0.39, "growth_for_these_energies": {"favours_the_defect": "most", "chemical_potentials_from_elements_at_0_K_eV": {"Li": -1.98, "Be": -1.25}, "in_equilibrium_with": ["the phases into which the crystal would decompose, in its place", "solid BeSe from the Materials Project", "solid Cu₄Si from our own calculations", "solid Cu₃SiSe₄ from OQMD", "solid SiSe₂ (structure by analogy)", "solid Li₂BeSiSe₄ from Alexandria"]}}, "structure": {"cell": {"a": 5.312, "c": 11.176}, "sites": [["Cu", "4d", 0, 0.5, 0.25], ["Be", "2a", 0, 0, 0], ["Si", "2b", 0, 0, 0.5], ["Se", "8i", 0.247, 0.247, 0.1187]], "relaxed_in": "r²SCAN", "starting_structure": "a calculated one, made by putting other elements into a structure from the Materials Project or the Crystallography Open Database and relaxing it with the learned potential PET-OMat"}, "ground_state": {"method": "r²SCAN", "program": "our DFT code", "energy_above_hull_meV_per_atom": 37, "magnetic_order": "none"}, "notes_on_the_results": {"notes": ["Aligned by the mean electrostatic potential, HSE06's valence-band top lies 0.59 eV below r²SCAN's, and its conduction-band bottom 0.11 eV above r²SCAN's, whose gap is 1.00 eV with the supercell's settings. Unless it is said below, a deep level stays put while those edges move, so its depth changes by that edge's shift.", "The level (0/−1) is shallow: no deeper state of its hole was found by a search that began in PBEsol, and a hydrogen-like model with a calculated band mass of 0.59 free-electron masses binds it by roughly 0.083 eV.", "At a charge of −1, it has 4 Se at 2.47 Å, where Be had 4 Se at 2.28 Å.", "These energies put the crystal 37 meV per atom above its competing phases of other formulas, so it is taken as level with them, which narrows the chemical potentials' range or fixes them.", "With the Fermi level less than 1.24 eV below the conduction-band bottom its energy is below zero, so it would form until it had pushed the Fermi level back."]}, "run_times": {"this_property": ["Our DFT code, r²SCAN single point (8 atoms, 75 k-points): 9 s on 4 vCPUs (AMD EPYC).", "Our DFT code, HSE06 single point with band energies (8 atoms, 5×5×5 k-mesh, bands at 5 k-points): 1.8 min on 16 vCPUs (AMD EPYC).", "Our DFT code, r²SCAN single point with band energies (8 atoms, 147 k-points, bands at 4 k-points): 9 s on 4 vCPUs (AMD EPYC).", "Our DFT code, r²SCAN DFPT Γ-point phonons, permittivity and Born charges with their ground state (8 atoms, 147 k-points, 9×9×9 k-mesh for the density and further k-points of its own for the field's response): 55 s on 16 vCPUs (AMD EPYC).", "pydefect, finite-size charge corrections, 7 runs: 2 s each on 4 vCPUs (AMD EPYC), summing to 14 s.", "Its runs, timed or not, include those on the perfect crystal, and any on an element, but not those behind its hull of competing phases."]}}